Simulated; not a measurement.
{"formula": "K6AuI5", "space_group": "C2/m", "property": "Mössbauer parameters", "of": {"nucleus": "197Au"}, "method": {"name": "r²SCAN+rVV10", "program": "dft", "known_error": "Those of linear gold(I) were 11 to 38% too small, and those of square-planar gold(III) up to 1.9 mm/s off, most of all where the measured one is near zero."}, "notes": ["Spin–orbit coupling is left out, which can move the gradients at and beside Au and I. In our tests it moved some heavy elements' by next to nothing, and Bi's in Bi₂Se₃ by over half.", "Where the asymmetry is near 1, the signs and Vzz's axis say little.", "The line was fitted to shifts from −1.47 to +2.45 mm/s, so one outside that range may be further off.", "The remaining notes are on the crystal's structure and ground state.", "In our tests on compounds of Rh, Ir, Pd, Pt or Au with oxygen or a halogen, the gap in r²SCAN+rVV10 was typically 30 to 50% narrower than HSE06's, which may itself be too wide.", "With spin–orbit coupling a gap in r²SCAN+rVV10 is usually too narrow, so it needn't be nearer the real one than the gap without."], "values": {"sites": {"Au": {"isomer_shift_mm_per_s": null, "quadrupole_splitting_mm_per_s": 0.02, "Vzz_1e21_V_per_m2": 0.127, "asymmetry": 0.97}}}, "structure": {"cell": {"a": 8.502, "b": 14.726, "c": 8.502, "beta": 109.49}, "sites": [["K", "4i", 0.2426, 0, 0.7534], ["K", "8j", 0.244, 0.1625, 0.2449], ["Au", "2a", 0, 0, 0], ["I", "2d", 0, 0.5, 0.5], ["I", "4g", 0, 0.3337, 0], ["I", "4h", 0, 0.169, 0.5]], "relaxed_in": "r²SCAN+rVV10", "starting_structure": "a calculated one from the Alexandria database"}, "ground_state": {"method": "r²SCAN+rVV10", "program": "dft", "energy_above_hull_meV_per_atom": 27, "magnetic_order": "none"}, "notes_on_the_results": {"notes": ["The parameters are for atoms at rest. Velocities are for the γ ray of 77.3 keV. The splitting has the sign of eQVzz, for the ground level's tabulated quadrupole moment Q of +547 mb (Stone, IAEA, INDC(NDS)-0833, 2021).", "At Au the isomer shift comes out as +8.34 mm/s.", "At Au the asymmetry is so near 1 that the quadrupole splitting and Vzz have no sign.", "By Löwdin's projections in the DFT code, Au's d orbitals hold 9.97 electrons, and dxy + dx²−y² − (dxz + dyz)/2 − dz² is 0.00, with z along the axis of Vzz. These counts move charge from anions to cations, so they compare only between sites with like neighbours, and to about 0.03 electron. A positive imbalance makes Vzz more positive, but uneven p orbitals, which aren't counted, often outweigh it.", "The isomer shift is against a source in Pt, from the density at the nucleus by a straight line that is fitted to the measured shifts of 12 sites. It misses those by nearly a fifth of their range, so the shift isn't given as a value."]}, "run_times": {"this_property": ["r²SCAN+rVV10 single point with electric field gradients (12 atoms, 100 k-points): 47 s on 4 vCPUs (Intel Xeon).", "r²SCAN+rVV10 single point (12 atoms, 100 k-points): 22 s on 16 vCPUs (AMD EPYC).", "Together these used 9.0 vCPU-minutes."]}}